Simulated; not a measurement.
{"formula": "Bi2Se3", "space_group": "R-3m", "property": "a dopant's or impurity's charge states, levels and formation energy", "of": {"defect": "Al on Bi's site"}, "series": ["Guests on Bi's site in Bi2Se3 (R-3m)", "Al on Bi's site in different crystals"], "results": {"r²SCAN+rVV10": {"method": {"name": "r²SCAN+rVV10 supercell at one k-point, searched from several starting structures in PBEsol, corrected for its size, and set against HSE06's band edges, with the energies of the states that are stable or nearly so from a larger supercell of 95 atoms at four k-points", "program": "VASP 6.6.1 for the supercells and the alignment of the band edges, and our DFT code for the host's permittivities, gap in HSE06 and competing phases, with our own scripts for the search, the relaxations and the size correction", "known_error": "As it's run here, against 16 measured levels of s and p elements on a site (12 in Si or Ge), this method was 0.09 eV off on average, or 7% of the gap (34% at worst), where guessing mid-gap is 31% off. That passed our mark. It gave no value for 2 more. For impurities of all sorts it missed our pass mark in Ge, since it lacked over a fifth of the levels and it often mistook the change from one guest to another: 29 levels were 24% of the gap off on average, and mostly too high. The tests of the method as it's run here weren't blind: the calculation, and our rules for which values count, were refined after results on those cases had been seen, though nothing was fitted to them. Formation energies were checked only for 8 interstitial 3d metals in Si, and were 0.43 eV (16%) from measured ones on average, and mostly too low.", "formation_energies": "They are VASP's, all lowered by 0.02 eV, which is our DFT code's difference from it on single points at a charge of 0, each with its own elements. That is because VASP's PAW files here are lighter."}, "values": {"host_band_gap_in_HSE06_eV": 0.81, "stable_charges": [0], "further_charges_may_be_stable": true, "transition_levels": [], "formation_energy_with_fermi_level_at_valence_band_top_eV": {"0": 0.55}, "formation_energy_with_fermi_level_in_mid_gap_eV": 0.55, "growth_for_these_energies": {"favours_the_defect": "most", "chemical_potentials_from_elements_at_0_K_eV": {"Al": -2.26, "Bi": -0.88}, "in_equilibrium_with": ["solid Al₂Se₃ from the Materials Project"]}}, "bader_charges": {"method": "Bader's partition of r²SCAN+rVV10's density in our DFT code, on VASP's structures and spins, in units of e. They are usually much smaller than formal charges.", "by_the_cell's_charge": {"0": {"guest": 2.19, "atom_that_it_replaces": 1.11, "nearest_neighbours": [{"element": "Se", "count": 6, "mean_charge": -0.95, "in_the_perfect_crystal": -0.78}]}}}, "second_code": {"method": "Our DFT code repeated the stable states in r²SCAN+rVV10 as single points on VASP's structures and spins, with its own PAW files and its own energies of the elements. It then searched each for a lower electronic state, with the spin free and the atoms held. The structures, the band edges, any change in a larger supercell and any hydrogen-like estimate are taken from the first calculation, so those aren't checked.", "formation_energy_from_the_elements_in_mid_gap": {"VASP_eV": -0.81, "dft_eV": -0.83, "difference_as_percent": -2.8}, "search_by_charge": {"0": "It found no state more than 0.05 eV lower."}}}, "HSE06": {"method": {"name": "HSE06 supercell at one k-point, with the atoms relaxed from where r²SCAN+rVV10 left them after a search in PBEsol, and corrected for its size, with r²SCAN+rVV10's changes of energy in a larger supercell of 95 atoms at four k-points", "program": "Our DFT code, after the semilocal runs in VASP 6.6.1, with our own scripts for the search, the relaxations and the size correction", "known_error": "As it's run here, against 18 measured levels of s and p elements on a site (13 in Si or Ge), this method was 0.08 eV off on average, or 9% of the gap (36% at worst), and mostly too high, where guessing mid-gap is 32% off. That passed our mark. For impurities of all sorts it missed our pass mark in Ge, since it lacked over a fifth of the levels and it often mistook the change from one guest to another: 30 levels were 24% of the gap off on average, and mostly too high. The tests of the method as it's run here weren't blind: the calculation, and our rules for which values count, were refined after results on those cases had been seen, though nothing was fitted to them."}, "values": {"host_band_gap_eV": 0.84, "stable_charges": [0], "further_charges_may_be_stable": true, "transition_levels": []}}, "DD-RSH-CAM": {"method": {"name": "DD-RSH-CAM supercell at one k-point, with the atoms relaxed from where r²SCAN+rVV10 left them after a search in PBEsol, and corrected for its size, with r²SCAN+rVV10's changes of energy in a larger supercell of 95 atoms at four k-points", "program": "Our DFT code, after the semilocal runs in VASP 6.6.1, with our own scripts for the search, the relaxations and the size correction", "known_error": "As it's run here, against 16 measured levels of s and p elements on a site (13 in Si or Ge), this method was 0.10 eV off on average, or 10% of the gap (42% at worst), and mostly too high, where guessing mid-gap is 31% off. That passed our mark. It gave no value for 2 more. For impurities of all sorts it missed our pass mark in Ge, since it lacked over a fifth of the levels and it often mistook the change from one guest to another: 30 levels were 23% of the gap off on average, and mostly too high. The tests of the method as it's run here weren't blind: the calculation, and our rules for which values count, were refined after results on those cases had been seen, though nothing was fitted to them."}, "values": {"host_band_gap_eV": 0.75, "stable_charges": [0], "further_charges_may_be_stable": true, "transition_levels": []}}}, "agreement": "The functionals r²SCAN+rVV10, HSE06 and DD-RSH-CAM agree that this defect stays neutral, with no donor or acceptor level. Further charges may be stable in each. These results aren't independent: the hybrids start from r²SCAN+rVV10's structures and spins, or from each other's, and try no other charge, and r²SCAN+rVV10 takes HSE06's band edges.", "formation_energy_from_the_elements_in_mid_gap": {"about": "The guest comes from its element at 0 K, and any atom that it replaces returns to its own, so no compound limits their chemical potentials. The Fermi level is in the middle of HSE06's gap, and each method has its own lowest charge there. The elements have r²SCAN's structures and magnetic orders in each method, but for weak moments and moves worth under 0.05 eV, and any change that r²SCAN found in a larger supercell is added in each. Unless it's noted otherwise, the r²SCAN and rev-vdW-DF2 values are VASP's, shifted by our DFT code's difference from it on single points in r²SCAN. The HSE06 value comes from the same code and supercells as its levels, with no dispersion forces. The rev-vdW-DF2 value comes from single points in VASP on r²SCAN's structures and spins, at each charge within 0.5 eV of the lowest in r²SCAN. HSE06's and rev-vdW-DF2's formation energies haven't been checked against measurements.", "r²SCAN+rVV10": {"program": "VASP, shifted towards our DFT code", "charge": 0, "energy_eV": -0.83}, "HSE06": {"program": "our DFT code", "charge": 0, "energy_eV": -1.06, "by_charge_with_fermi_level_at_valence_band_top_eV": {"0": -1.06}}, "rev-vdW-DF2": {"program": "VASP, shifted towards our DFT code", "charge": 0, "energy_eV": -0.82}, "agreement": {"on_the_sign": "they agree", "spread_eV": 0.24, "spread_as_percent_of_the_mean_size": 27}}, "explaining_quantities": {"about": "These are for the first supercell, and the charges that came out stable, except those whose energy is only an estimate. Each functional relaxes from the last one's structure, and stops once it's predicted to gain under 8 meV more (16 in r²SCAN, after its first step), so distances may be a few hundredths of an Å off its own minimum, or still the last one's. One k-point can split bonds that should be equal, by as much as 6% for a soft centre in a narrow gap, and so a splitting of that size doesn't show a real distortion. A guest's move off its site may be false too. Orbitals are Kohn–Sham ones at the supercell's one k-point, which misses the band edges, and count from that functional's own valence-band top with no correction for the cell's charge, so they aren't transition levels. The nearest atoms needn't all be bonded.", "host_band_edges_on_r²SCAN+rVV10's_structure_with_the_mean_potentials_aligned": {"r²SCAN+rVV10": {"valence_band_top_eV": 0.0, "conduction_band_bottom_eV": 0.59}, "HSE06": {"valence_band_top_eV": -0.17, "conduction_band_bottom_eV": 0.64}}, "host_static_permittivity_in_r²SCAN_principal_values": [14.5, 81.7, 81.7], "r²SCAN+rVV10": {"moments_and_shares": "within VASP's atomic spheres", "nearest_atoms_of_the_replaced_atom_Å": {"Se": [2.84, 2.85, 2.86, 3.07, 3.07, 3.07]}, "by_charge": {"0": {"nearest_atoms_Å": {"Se": [2.56, 2.57, 2.57, 2.69, 2.69, 2.72]}, "guest_off_its_site_Å": 0.22, "largest_move_of_a_host_atom_Å": 0.41, "the_cell's_moment_μB": 0, "highest_filled_orbital": {"eV": -0.32, "percent_on_the_guest": 0}, "lowest_empty_orbital": {"eV": 1.12, "percent_on_the_guest": 0}}}}, "HSE06": {"moments_and_shares": "Hirshfeld's and Voronoi's, in our DFT code", "nearest_atoms_of_the_replaced_atom_Å": {"Se": [2.84, 2.84, 2.85, 3.06, 3.06, 3.07]}, "by_charge": {"0": {"nearest_atoms_Å": {"Se": [2.56, 2.56, 2.56, 2.67, 2.68, 2.71]}, "guest_off_its_site_Å": 0.23, "largest_move_of_a_host_atom_Å": 0.42, "the_cell's_moment_μB": 0, "highest_filled_orbital": {"eV": -0.33, "percent_on_the_guest": 0}, "lowest_empty_orbital": {"eV": 1.36, "percent_on_the_guest": 1}}}}, "DD-RSH-CAM": {"moments_and_shares": "Hirshfeld's and Voronoi's, in our DFT code", "nearest_atoms_of_the_replaced_atom_Å": {"Se": [2.84, 2.84, 2.85, 3.07, 3.07, 3.07]}, "by_charge": {"0": {"nearest_atoms_Å": {"Se": [2.56, 2.56, 2.57, 2.67, 2.69, 2.71]}, "guest_off_its_site_Å": 0.23, "largest_move_of_a_host_atom_Å": 0.43, "the_cell's_moment_μB": 0, "highest_filled_orbital": {"eV": -0.35, "percent_on_the_guest": 0}, "lowest_empty_orbital": {"eV": 1.27, "percent_on_the_guest": 1}}}}}, "structure": {"host": {"relaxed_in": "r²SCAN+rVV10", "relaxed_by": "our DFT code", "cell": {"a": 4.145, "c": 29.28}, "sites": [["Bi", "6c", 0, 0, 0.3994], ["Se", "3a", 0, 0, 0], ["Se", "6c", 0, 0, 0.2143]], "starting_structure": "a measured one from the Crystallography Open Database"}, "defect_in_r²SCAN+rVV10": {"supercell_vectors_Å": [[-10.362, 3.589, 0.0], [-4.145, -4.786, -9.76], [-6.217, -5.982, 9.76]], "the_16_nearest_atoms_from_the_guest_by_charge_Å": {"0": [["Se", -1.79, -1.04, 1.52], ["Se", 0.0, 2.07, 1.52], ["Se", 1.79, -1.05, 1.52], ["Se", 1.87, 1.07, -1.6], ["Se", -1.87, 1.08, -1.61], ["Se", 0.01, -2.19, -1.62], ["Bi", -2.06, 3.51, 0.21], ["Bi", 2.05, 3.52, 0.21], ["Bi", 4.09, -0.02, 0.21], ["Bi", -2.04, -3.55, 0.22], ["Bi", -4.09, 0.0, 0.21], ["Bi", 2.05, -3.55, 0.21], ["Bi", 2.06, -1.22, -3.64], ["Bi", -2.07, -1.21, -3.66], ["Bi", 0.01, 2.39, -3.67], ["Se", -0.01, 4.77, -1.72]]}}}, "notes": {"on all the methods": ["Charges from 0 to −2 were calculated, in a supercell of 50 atoms whose images lie 11.0 Å apart. There, at one mean-value k-point, away from Γ, VASP relaxed 18 defect structures with PBEsol, and then, with r²SCAN+rVV10, the best at each charge that the defect held. A relaxation stops, often at its first step in the second functional, once it is predicted to gain under 4 meV more in the first or 8 meV in the second (16 after its first step), and that gain is counted. One that runs out of steps may have up to 50 meV left. The size correction (after Kumagai and Oba) uses a static permittivity of 15 to 82 by axis. Of the structures in PBEsol, 4 began from random distortions, at a charge of 0. Where PBEsol left other forms near the best there, the lowest few were relaxed in r²SCAN+rVV10 too. That stage found no clearly lower state that is counted.", "No run was made at a positive charge, since the search stops where PBEsol shows no level of the defect's own for more holes, so such a state isn't ruled out.", "Only the nearest neighbours are listed, so longer bonds may be left out.", "Every value leaves out spin–orbit coupling, which in r²SCAN+rVV10 narrows the host's gap by 0.55 eV (91%).", "The host was relaxed with its symmetry kept. On a coarser k-mesh that both codes took, VASP's gap with the supercell's PAW files differs from our DFT code's in HSE06 by +0.001 eV (+0.1%), and in DD-RSH-CAM by +0.022 eV (+3.0%).", "DD-RSH-CAM's share of exact exchange comes from the electronic permittivity in r²SCAN, and wasn't made self-consistent. Fitted to the screening in the random-phase approximation on r²SCAN's bands, its inverse range is 1.19 Å⁻¹.", "Spin–orbit coupling closes the host's gap in r²SCAN, or nearly does, and may invert its bands, so that gap's change may understate how far the edges move.", "The search can still miss a lower structure. In 91 settled defects of a random sample, twelve further random starting structures at each charge that they held lowered the least energy at some Fermi level by over 0.1 eV in 11, in r²SCAN's first supercell. The median of those falls was 0.4 eV (17% of the gap), and the largest 1.9 eV. Counting unstable charges too, 27 of 424 states fell by over 0.1 eV. This record's values include no such further random structures.", "To scale any error here, 0.1 eV is 12% of this crystal's gap in HSE06. The tests and other runs of ours that the methods' notes cite mostly used earlier builds of the programs."], "on r²SCAN+rVV10": ["Aligned by the mean electrostatic potential, HSE06's valence-band top lies 0.17 eV below r²SCAN+rVV10's, and its conduction-band bottom 0.05 eV above r²SCAN+rVV10's, whose gap is 0.59 eV with the supercell's settings. Unless it is said below, a deep level stays put while those edges move, so its depth changes by that edge's shift.", "With r²SCAN+rVV10, VASP also relaxed the states that are stable or nearly so in a larger supercell, of 95 atoms whose images lie 14.3 Å apart, and corrected them likewise. That changed their energies by +0.08 eV at 0. In that cell they and the perfect crystal were last relaxed with four k-points in place of one, which by itself changed their energies by up to 0.14 eV. The results include those changes, while the structures are the first cell's. Any other charge takes the change of the nearest one that was repeated. Counting from the valence-band top, the first cell alone gave no level in the gap.", "The defect is neutral at every Fermi level, with no level in the gap.", "At a charge of 0, it has 6 Se at 2.56 to 2.72 Å, where Bi had 6 Se at 2.85 to 3.08 Å.", "The chemical potentials rest on energies at 0 K in r²SCAN+rVV10, by our DFT code, of the elements, the host and any competing phases, each relaxed within its symmetry and searched for lower magnetic states in small cells. Those phases were picked from lists of known and predicted crystals by earlier calculations and learned potentials' estimates, so one may have been missed. Unmeasured cells that seem to be only the host with a little of the guest weren't counted.", "The formation energy depends only on the difference between the two chemical potentials, and other pairs may give the same."], "on HSE06": ["Our DFT code then relaxed the perfect cell and one of the defect's structures in HSE06, on the same lattice but without dispersion forces. The perfect cell's atoms moved by up to 0.03 Å, which gained 0.04 eV, and the defect's structures were given the same moves beforehand. The valence-band top and the gap of 0.84 eV are HSE06's by our DFT code for the crystal's own cell, whose atoms were relaxed likewise, but on a k-mesh and with its symmetry kept. That widened the gap by 0.03 eV.", "At each structure's end our DFT code searched for a lower electronic state, with the net spin free. The atoms were held in that search, so it can miss a state that is lower only once they have moved. For the states that count it found none more than 0.03 eV lower.", "With r²SCAN+rVV10, VASP also relaxed the states that are stable or nearly so in a larger supercell, of 95 atoms whose images lie 14.3 Å apart, and corrected them likewise. That changed their energies by +0.08 eV at 0. In that cell they and the perfect crystal were last relaxed with four k-points in place of one, which by itself changed their energies by up to 0.14 eV. HSE06 wasn't run in that cell, and its energies at those charges are given the same changes. Any other charge takes the change of the nearest one that was repeated.", "The defect is neutral at every Fermi level, with no level found in the gap. No positive state was found to be stable in the gap. No negative state was found to be stable in the gap.", "Counting from the valence-band top, the study from r²SCAN+rVV10's energies, in HSE06's gap of 0.81 eV on r²SCAN's structure, has no level in the gap.", "At a charge of 0, it has 6 Se at 2.56 to 2.71 Å, where Bi had 6 Se at 2.84 to 3.07 Å.", "The defect's own relaxation in HSE06 gained 0.01 eV at 0."], "on DD-RSH-CAM": ["Our DFT code then relaxed the perfect cell and one of the defect's structures in DD-RSH-CAM, on the same lattice but without dispersion forces. The perfect cell's atoms moved by up to 0.01 Å, which gained 0.01 eV, and the defect's structures were given the same moves beforehand. The valence-band top and the gap of 0.75 eV are DD-RSH-CAM's by our DFT code for the crystal's own cell, whose atoms were relaxed likewise, but on a k-mesh and with its symmetry kept. That widened the gap by 0.02 eV. DD-RSH-CAM's share of exact exchange falls from 100% at short range to 6% at long range, which is the inverse of the crystal's electronic permittivity, and is half way between at 0.4 Å.", "At each structure's end our DFT code searched for a lower electronic state, with the net spin free. The atoms were held in that search, so it can miss a state that is lower only once they have moved. For the states that count it found none more than 0.03 eV lower.", "With r²SCAN+rVV10, VASP also relaxed the states that are stable or nearly so in a larger supercell, of 95 atoms whose images lie 14.3 Å apart, and corrected them likewise. That changed their energies by +0.08 eV at 0. In that cell they and the perfect crystal were last relaxed with four k-points in place of one, which by itself changed their energies by up to 0.14 eV. DD-RSH-CAM wasn't run in that cell, and its energies at those charges are given the same changes. Any other charge takes the change of the nearest one that was repeated.", "The defect is neutral at every Fermi level, with no level found in the gap. No positive state was found to be stable in the gap. No negative state was found to be stable in the gap.", "Counting from the valence-band top, the study from r²SCAN+rVV10's energies, in HSE06's gap of 0.8 eV, has no level in the gap.", "At a charge of 0, it has 6 Se at 2.56 to 2.71 Å, where Bi had 6 Se at 2.85 to 3.08 Å.", "The defect's own relaxation in DD-RSH-CAM gained 0.01 eV at 0."]}, "run_times": ["HSE06 single point, with a search for lower states, in our DFT code (50 atoms): 248 s on 8 vCPUs (Intel Xeon).", "HSE06 relaxation, with a search for lower states, in our DFT code, 2 runs (50 atoms): 209 to 290 s each on 8 vCPUs (AMD EPYC, Intel Xeon).", "HSE06 band edges of the host in our DFT code (5 atoms): 5 s on 16 vCPUs (AMD EPYC).", "HSE06 relaxation of the host's own cell in our DFT code (5 atoms): 45 s on 8 vCPUs (Intel Xeon).", "HSE06 band edges of the host in our DFT code (5 atoms): 14 s on 8 vCPUs (AMD EPYC).", "DD-RSH-CAM single point, with a search for lower states, in our DFT code (50 atoms): 246 s on 8 vCPUs (AMD EPYC).", "DD-RSH-CAM relaxation, with a search for lower states, in our DFT code, 2 runs (50 atoms): 438 to 500 s each on 8 vCPUs (Intel Xeon).", "DD-RSH-CAM band edges of the host in our DFT code, 2 runs (5 atoms): 8 to 17 s each on 16 vCPUs (AMD EPYC, Intel Xeon).", "DD-RSH-CAM relaxation of the host's own cell in our DFT code (5 atoms): 32 s on 8 vCPUs (AMD EPYC).", "HSE06 single point of a reference in our DFT code, 2 runs (1 to 2 atoms): 11 to 16 s each on 8 vCPUs (AMD EPYC).", "r²SCAN+rVV10 single point, with a search for lower states, in our DFT code, 2 runs (50 atoms): 121 to 123 s each on 8 vCPUs (Intel Xeon).", "r²SCAN+rVV10 single point of a reference in our DFT code, 2 runs (1 to 2 atoms): 2 to 14 s each on 8 vCPUs (AMD EPYC, Intel Xeon)."]}